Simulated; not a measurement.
{"formula": "AlN", "space_group": "F-43m", "property": "surface energy and band edges", "of": {"face": "(1 1 0)", "termination": "AlN, with AlN at 1.55 Å beneath it as cut"}, "method": {"name": "r²SCAN on a slab, with HSE06 for the band edges that are marked so", "program": "dft", "known_error": "In our tests on ten faces, ionisation energies were on average 0.4 eV off in HSE06 and 0.8 in r²SCAN, and up to 1.1 and 1.7 too low (MgO), and seven faces' affinities 0.3 and 0.4 eV off on average, and up to 0.9 and 1.2; the surface energy is untested."}, "notes": ["The band edges are the crystal's own, and leave out the face's states in the gap.", "The cut breaks 14.8 Al–N (1.89 Å) bonds per nm², for the two new faces together.", "The slab is bare and stoichiometric. A learned potential (PET-OMat) chose its cut and starting positions, from which r²SCAN relaxed it, with its middle held. A reconstruction may have been missed.", "The remaining notes are on the crystal's structure and ground state.", "The gap in r²SCAN is typically 20 to 30% too narrow, by our tests."], "caution": "The crystal's structure or ground state is in some doubt; see the notes after the results.", "structure": {"cell": {"a": 4.37}, "sites": [["Al", "4a", 0, 0, 0], ["N", "4c", 0.25, 0.25, 0.25]], "relaxed_in": "r²SCAN", "starting_structure": "a calculated one from the Materials Cloud three-dimensional crystals database, as copied in the data set Massive Atomic Diversity", "slab": {"atoms": 28, "thickness_A": 21.6, "surface_cell": {"a": 3.09, "b": 4.37, "gamma": 90.0}}}, "values": {"surface_energy_J_per_m2": 2.52, "ionisation_energy_eV": 6.37, "electron_affinity_eV": 2.42, "ionisation_energy_hse06_eV": 6.88, "electron_affinity_hse06_eV": 2.32, "gap_at_face_eV": 3.39, "filled_surface_states_above_valence_top_eV": 0.55, "tensile_surface_stress_averaged_over_directions_N_per_m": -1.0, "outer_atoms_move_out_from_slab_middle_A": {"Al": -0.2, "N": -0.02}}, "measured": ["Measured on AlN (P63mc): electron affinity 1.9 eV.", "Measured on AlN (phase not stated): electron affinity 1.9 eV (clean surface, approximate).", "Measured on AlN (wurtzite, P63mc): electron affinity 1.9 eV (298 K).", "Measured on AlN (P63mc): ionisation energy 9.5 eV (air-exposed epitaxial film, unchanged after sputter and anneal, synchrotron ARUPS)."], "ground_state": {"method": "r²SCAN", "program": "dft", "energy_above_hull_meV_per_atom": 24, "magnetic_order": "none"}, "notes_on_the_results": {"notes": ["The remaining notes are on the crystal's structure and ground state.", "The crystal lies 24 meV per atom above another structure of this formula, a measured one (COD 9008860) in space group P6_3mc."]}, "run_times": {"this_property": ["The learned potential PET-OMat, first guess at the structure, which DFT may not use (2 atoms): 9 s on 4 vCPUs (Intel Xeon).", "The learned potential PET-OMat, screening and relaxations of candidate slabs, 3 runs (at most 128 atoms): from 29 s (1 face) to 94 s (7 faces) on 16 vCPUs (AMD EPYC), summing to 3.2 min.", "r²SCAN relaxation in a fixed cell (20 atoms, 24 k-points, cell with vacuum, 4 steps): 14 s on 4 vCPUs (AMD EPYC 9R14).", "r²SCAN relaxation in a fixed cell (28 atoms, 24 k-points, cell with vacuum, 4 steps): 10 s on 16 vCPUs (AMD EPYC).", "r²SCAN single point, 10 runs: from 5 s (2 atoms, 490 k-points) to 54 s (2 atoms, 9,360 k-points) on 4 vCPUs, summing to 2.7 min.", "r²SCAN single point, 2 runs (40 atoms, cell with vacuum): 20 s (21 k-points) and 72 s (144 k-points) on 16 vCPUs (AMD EPYC).", "r²SCAN single point with band energies (28 atoms, 35 k-points, bands at 44 k-points, cell with vacuum): 13 s on 16 vCPUs (AMD EPYC).", "r²SCAN single point with band energies, 2 runs (2 atoms, bands at 1 k-point): 4 s (6×6×6 k-mesh) and 4 s (7×7×7 k-mesh) on 4 vCPUs (AMD EPYC).", "HSE06 single point with band energies (2 atoms, 6×6×6 k-mesh, bands at 1 k-point): 5 s on 16 vCPUs (Intel Xeon).", "HSE06 single point (20 atoms, 12 k-points, cell with vacuum): 28 s on 16 vCPUs (AMD EPYC).", "Together these used 1.7 vCPU-hours.", "These runs were for 3 cuts of its faces together."]}}